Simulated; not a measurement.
{"formula": "ScP3O9", "space_group": "Cc", "property": "Seebeck coefficient against doping and temperature", "of": {"carriers": "holes"}, "method": {"name": "Boltzmann equation at a constant relaxation time, on r²SCAN's bands with spin–orbit coupling", "program": "The DFT code and BoltzTraP2 26.3.1", "known_error": "In our only tests with gaps over 1 eV in r²SCAN, on three oxides and TiCoSb, whose gaps reach 2.2 eV, it fell short of all 14 measured coefficients, typically by a third."}, "notes": ["BoltzTraP2 interpolated the bands from 76 k-points that symmetry leaves distinct, and misses further points near the edges by about 2 meV.", "Each mass is that of one parabolic band with as many holes and the same conductivity or Seebeck coefficient.", "The values without an axis are for grains of all orientations side by side. In so low a symmetry the axes are the conductivity's principal ones, which are found anew at each doping and temperature.", "While one sign of carrier conducts, the coefficient depends on how the relaxation time changes with energy, and not on its length. The second set of values has scattering in proportion to the density of states, which in doped crystals missed measurements by more, nearly always falling short, and sometimes had the wrong sign.", "Doping only moves the Fermi level in the static crystal's bands, which is crude at 10²¹ per cm³. Phonon drag and polarons are left out, and whether the crystal can be so doped or so heated isn't calculated.", "The remaining notes are on the crystal's structure and ground state.", "The gap in r²SCAN is typically 20 to 30% too narrow, by our tests."], "caution": "Some of these results are doubtful; see the notes after them.", "structure": {"cell": {"a": 13.619, "b": 6.569, "c": 9.718, "beta": 127.13}, "sites": [["Sc", "4a", 0, 0.2358, 0], ["P", "4a", 0.1439, 0.1044, 0.829], ["P", "4a", 0.2417, 0.4329, 0.7285], ["P", "4a", 0.3543, 0.0851, 0.6691], ["O", "4a", 0.0397, 0.1228, 0.8393], ["O", "4a", 0.1285, 0.0444, 0.2018], ["O", "4a", 0.1536, 0.4182, 0.0952], ["O", "4a", 0.1709, 0.323, 0.7908], ["O", "4a", 0.2599, 0.2615, 0.6295], ["O", "4a", 0.2692, 0.067, 0.0145], ["O", "4a", 0.3621, 0.4905, 0.3824], ["O", "4a", 0.3974, 0.0217, 0.3318], ["O", "4a", 0.4488, 0.1678, 0.653]], "relaxed_in": "r²SCAN", "starting_structure": "a calculated one from the Materials Cloud three-dimensional crystals database, as copied in the data set Massive Atomic Diversity"}, "values": {"net_doping_per_cm3": [1e+18, 1e+19, 1e+20, 1e+21], "seebeck_coefficient_microvolt_per_K": {"300 K": [724, 526, 328, 133], "600 K": [771, 572, 374, 172], "900 K": [798, 599, 400, 200]}, "seebeck_coefficient_with_scattering_by_density_of_states_microvolt_per_K": {"300 K": [665, 467, 273, 103], "600 K": [750, 551, 353, 159], "900 K": [785, 587, 389, 190]}, "seebeck_coefficient_by_axis_microvolt_per_K": {"best conducting": {"300 K": [732, 534, 336, 136], "600 K": [767, 569, 370, 166], "900 K": [790, 592, 393, 191]}, "second": {"300 K": [711, 513, 316, 128], "600 K": [776, 577, 379, 182], "900 K": [806, 607, 409, 210]}, "third": {"300 K": [714, 516, 319, 130], "600 K": [779, 581, 383, 186], "900 K": [819, 620, 422, 225]}}, "conductivity_over_relaxation_time_1e18_per_ohm_m_s": {"300 K": [0.0051, 0.051, 0.5, 4.2], "600 K": [0.003, 0.03, 0.29, 2.6], "900 K": [0.002, 0.02, 0.2, 1.8]}, "conductivity_over_relaxation_time_by_axis_1e18_per_ohm_m_s": {"best conducting": {"300 K": [0.0094, 0.094, 0.92, 8.0], "600 K": [0.0055, 0.055, 0.54, 4.8], "900 K": [0.0036, 0.036, 0.36, 3.2]}, "second": {"300 K": [0.0047, 0.047, 0.46, 3.5], "600 K": [0.0027, 0.027, 0.26, 2.3], "900 K": [0.0019, 0.019, 0.18, 1.7]}, "third": {"300 K": [0.0013, 0.013, 0.13, 1.0], "600 K": [0.00077, 0.0077, 0.076, 0.67], "900 K": [0.00055, 0.0055, 0.055, 0.51]}}, "fermi_level_below_the_valence_band_top_eV": {"300 K": [-0.16, -0.1, -0.04, 0.03], "600 K": [-0.38, -0.26, -0.14, -0.01], "900 K": [-0.62, -0.44, -0.26, -0.07]}, "conductivity_mass_in_electron_masses": {"300 K": [5.5, 5.5, 5.6, 6.8], "600 K": [9.4, 9.4, 9.6, 11], "900 K": [14, 14, 14, 16]}, "seebeck_mass_in_electron_masses": {"300 K": [6.0, 6.0, 5.9, 5.2], "600 K": [4.3, 4.3, 4.2, 3.8], "900 K": [3.5, 3.5, 3.5, 3.2]}, "highest_power_factor_over_relaxation_time_1e10_W_per_m_K2_s": {"300 K": 8.5, "600 K": 7.9, "900 K": 7.1}, "doping_at_that_power_factor_per_cm3": {"300 K": 5e+20, "600 K": 8e+20, "900 K": 1e+21}, "seebeck_coefficient_at_that_power_factor_microvolt_per_K": {"300 K": 188, "600 K": 196, "900 K": 200}, "gap_of_these_bands_eV": 5.81}, "ground_state": {"method": "r²SCAN", "program": "dft", "energy_above_hull_meV_per_atom": 8, "magnetic_order": "none"}, "notes_on_the_results": {"notes": ["The holes are so heavy that they may hop rather than move in bands, which the calculation assumes.", "The bands have a gap of 5.81 eV, against a gap of 5.82 eV without spin–orbit coupling.", "Within 0.3 eV of their top, the valence bands have maxima at a point near k = (0.5, 0, −0.62) (2 valleys), at a point near k = (0, 0.17, 0.5) (one valley, in one spin–orbit branch, 0.12 eV lower) and at a point near k = (0.01, 0.49, −0.5) (2 valleys, 0.27 eV lower). Here k is in the reciprocal axes of the conventional cell. Valleys with a barrier of under 15 meV between them count as one. Where the coupling parts the spins, a valley that is named for a point may lie beside it.", "The highest power factor is sought among the dopings of 10¹⁷ to 10²¹ per cm³ that give the coefficient the carriers' own sign, and leave the Fermi level within 0.5 eV of the gap. At 900 K it is still rising at one of those limits.", "The remaining notes are on the crystal's structure and ground state.", "The crystal lies 8 meV per atom above another structure of this formula, one from the Materials Project in space group I-43d."]}, "run_times": {"this_property": ["r²SCAN+SOC single point with band energies, 2 runs (26 atoms, 36 k-points): 35 s (bands at 37 k-points) and 2.6 min (bands at 79 k-points) on 16 vCPUs.", "BoltzTraP2, band interpolation and Boltzmann transport (26 atoms, 40 bands, 76 irreducible k-points): 9 s on 4 vCPUs (AMD EPYC).", "BoltzTraP2, band interpolation and search for valleys (26 atoms, 40 bands, 76 irreducible k-points): 4 s on 4 vCPUs (AMD EPYC).", "Together these used 52 vCPU-minutes."]}}